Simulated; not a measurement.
{"guest": "F", "face": "γ-TiAl(110)", "about": "F in place of Al, from the face inwards. That bears on whether it gathers at the face of a growing film of TiAl, or is buried in it. The face was cut from the crystal with a = 2.81, c = 4.06 Å, with Al outermost. Its indices are those of the usual four-atom cell, whose a is √2 times that one. In r²SCAN+rVV10 a thinner clean slab has a lower magnetic state, which isn't used.", "method": "Plane-wave PAW DFT in VASP 6.6.1, with its usual datasets at 450 eV. rev-vdW-DF2 made the structures, from the proposals of the learned potential PET-MAD. RPBE, BEEF-vdW and r²SCAN+rVV10 are single points on those, with all lengths scaled to each one's own lattice. The face is an ideal one, in a small cell with no other defect, and energies are electronic unless they say otherwise. The slab is Al30Ti24, 11.2 Å thick with its lowest 18 atoms held, in a cell of 0.68 nm² by 24.7 Å. Its k-mesh is 3×3 for structures and 4×4 shifted for energies, which are extrapolated from a Gaussian smearing of 0.2 eV, and have a dipole correction. The slab's runs have no spin, and each state was tested for a magnet from one start in rev-vdW-DF2. Against rev-vdW-DF2's, lengths are +1.2% in RPBE, +0.4% in BEEF-vdW, +0.0% in r²SCAN+rVV10. The guest is counted from HF less ½ H2, in the gas, and the atom that it replaces from solid Al, which needn't be in equilibrium with this compound.", "search": "One Al atom was replaced in each of 3 of its planes. At each site, PET-MAD relaxed 32 starts up to 1.5 Å off the site, and DFT the lowest one or two that stayed within 2.4 Å of it and left the other atoms on theirs. Any structure in which whole planes of the film had slid was set aside, even if lower, since these values are for the unfaulted film. The guest may be lower between the atoms, on top of the face, or where a neighbour has filled the site, none of which is sought here, and nor is any barrier.", "known_errors": ["Our check against measurements, mostly quoted ones, had only lone atoms in pure metals, with no halogen and only two on a lattice site. It added the interstitials' zero-point energies. For the deepest H's energy against the enthalpy of solution in the bulk, in 14 cases (H), rev-vdW-DF2 was off by a mean 0.11 eV (24% of their mean size), and by 21% in the changes between them, which met our mark. The first figure is 42% in RPBE, 52% in BEEF-vdW and 23% in r²SCAN+rVV10. For the face's state against the deepest, beside the enthalpy of segregation, in 15 cases (C, S, Si and H), rev-vdW-DF2 was off by a mean 0.29 eV (23% of their mean size), and by 56% in the changes between them, which missed our mark. The first figure is 25% in RPBE, 25% in BEEF-vdW and 30% in r²SCAN+rVV10. Those on a lattice site were off by 0.70 eV (50%) and 0.75 eV (79%), against measurements that we had marked beforehand as weak.", "In random samples, the differences between a case's states and tops moved by a mean 0.01 eV (1% of their mean size) and at most 0.10 eV, in 174 cases, with two more k-points each way in rev-vdW-DF2. Lone atoms' formation energies then moved by a mean 0.01 eV (1% of their mean size) and at most 0.14 eV, in 171 cases. The Bader charges' grid wasn't tested.", "Our DFT code, a second code with its own datasets, differed on the energies between states and tops by a mean 0.02 eV (1% of their mean size) and at most 0.14 eV, in 122 cases, and in r²SCAN+rVV10 by a mean 0.02 eV (1% of their mean size) and at most 0.15 eV, in 122 cases. It didn't repeat the formation energies.", "On lattice sites, a larger slab moved those differences in rev-vdW-DF2 by a mean 0.11 eV (13% of their mean size) and at most 0.53 eV, in 18 cases, and the formation energies by a mean 0.09 eV (5% of their mean size) and at most 0.59 eV, in 20 cases.", "Between the atoms, a larger slab moved those differences in rev-vdW-DF2 by a mean 0.08 eV (4% of their mean size) and at most 0.37 eV, in 9 cases, and the formation energies by a mean 0.05 eV (4% of their mean size) and at most 0.20 eV, in 9 cases.", "With three times the starts, on the same potential, 1 of 119 states and 1 of 15 tops were new or over 0.05 eV lower."], "sites": [{"site_under_the_outermost_atoms_Å": 0.0, "the_guest_lies": "beside or over the vacancy, rather than in it", "formation_energy_eV": {"rev-vdW-DF2": -0.46, "RPBE": -0.14, "BEEF-vdW": -0.42, "r²SCAN+rVV10": -0.43, "range": "0.32 eV, 88% of their mean size", "signs": "agree"}, "energy_over_that_at_5.5_Å_eV": {"rev-vdW-DF2": -2.03, "RPBE": -2.17, "BEEF-vdW": -2.25, "r²SCAN+rVV10": -2.19, "range": "0.22 eV, 10% of their mean size", "signs": "agree"}, "in_rev-vdW-DF2": {"move_off_the_site_Å": 2.37, "height_over_the_clean_face's_outermost_atoms_Å": 0.28, "nearest_neighbours_Å": {"Al": [1.92], "Ti": [2.16, 2.16]}, "bader_charge_e": -0.9, "largest_move_of_a_film_atom_Å": 0.25, "it_and_its_neighbours_Å": "F 0.00 0.00 0.28; Al 1.81 0.62 0.13; Ti -0.77 1.24 -1.31; Ti 0.16 -1.44 -1.32"}}, {"site_under_the_outermost_atoms_Å": 2.7, "the_guest_lies": "beside or over the vacancy, rather than in it", "formation_energy_eV": {"rev-vdW-DF2": 1.48, "RPBE": 1.94, "BEEF-vdW": 1.74, "r²SCAN+rVV10": 1.65, "range": "0.46 eV, 27% of their mean size", "signs": "agree"}, "energy_over_that_at_5.5_Å_eV": {"rev-vdW-DF2": -0.09, "RPBE": -0.09, "BEEF-vdW": -0.09, "r²SCAN+rVV10": -0.1, "range": "0.01 eV, of values near zero", "signs": "agree"}, "in_rev-vdW-DF2": {"move_off_the_site_Å": 1.3, "height_over_the_clean_face's_outermost_atoms_Å": -2.74, "nearest_neighbours_Å": {"Ti": [2.14, 2.14, 2.15, 2.15]}, "bader_charge_e": -0.86, "largest_move_of_a_film_atom_Å": 0.1, "it_and_its_neighbours_Å": "F 0.00 0.00 -2.74; Ti -0.21 -1.57 -1.30; Ti -1.16 1.09 -1.31; Ti -1.16 1.10 -4.17; Ti -0.22 -1.58 -4.18"}}, {"site_under_the_outermost_atoms_Å": 5.5, "the_guest_lies": "beside or over the vacancy, rather than in it", "formation_energy_eV": {"rev-vdW-DF2": 1.57, "RPBE": 2.03, "BEEF-vdW": 1.83, "r²SCAN+rVV10": 1.75, "range": "0.46 eV, 26% of their mean size", "signs": "agree"}, "in_rev-vdW-DF2": {"move_off_the_site_Å": 1.21, "height_over_the_clean_face's_outermost_atoms_Å": -5.54, "nearest_neighbours_Å": {"Ti": [2.15, 2.15, 2.16, 2.16]}, "bader_charge_e": -0.86, "largest_move_of_a_film_atom_Å": 0.09, "it_and_its_neighbours_Å": "F 0.00 0.00 -5.54; Ti -0.31 -1.61 -4.15; Ti -1.25 1.06 -4.15; Ti -1.26 1.06 -6.94; Ti -0.31 -1.61 -6.94"}}], "run_times": ["a search with the learned potential PET-MAD, 4 runs (54 atoms): 42 to 111 s each on 16 vCPUs (AMD EPYC, Intel Xeon).", "rev-vdW-DF2 single point on a slab in our DFT code, 4 runs (54 atoms): 33 to 108 s each on 16 vCPUs (Intel Xeon).", "r²SCAN+rVV10 single point on a slab in our DFT code, 4 runs (54 atoms): 144 to 319 s each on 16 vCPUs (Intel Xeon)."]}